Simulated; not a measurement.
{"formula": "KSi2P3", "space_group": "C2/c", "property": "relaxed structure and ground state", "method": {"name": "r²SCAN", "program": "dft", "in_general": "The crystal is relaxed with density functional theory in a plane-wave PAW code, using r²SCAN, a meta-GGA functional, with spin. DFT starts from a learned potential's guess (PET-MAD or PET-OMat) where that lies near the starting structure, and from the starting structure too where the guess goes far. A few collinear magnetic orders are tried wherever a moment survives, and the relaxation keeps the starting symmetry unless such an order lowers it. All this is at 0 K, for perfectly ordered crystals, without zero-point energy, spin–orbit coupling, a Hubbard U or long-range dispersion forces."}, "structure": {"cell": {"a": 10.17, "b": 10.169, "c": 21.15, "beta": 96.91}, "sites": [["K", "8f", 0.0791, 0.1877, 0.0678], ["K", "8f", 0.1703, 0.4371, 0.432], ["Si", "4e", 0, 0.0605, 0.25], ["Si", "4e", 0, 0.5643, 0.25], ["Si", "8f", 0.0311, 0.1876, 0.874], ["Si", "8f", 0.2191, 0.4376, 0.6265], ["Si", "8f", 0.2481, 0.1876, 0.75], ["P", "8f", 0.0786, 0.3129, 0.5637], ["P", "8f", 0.1019, 0.4306, 0.185], ["P", "8f", 0.1155, 0.0554, 0.6838], ["P", "8f", 0.1345, 0.1942, 0.3151], ["P", "8f", 0.1487, 0.3197, 0.8162], ["P", "8f", 0.1719, 0.0624, 0.9364]], "relaxed_in": "r²SCAN", "starting_structure": "a measured one from the Crystallography Open Database", "before_relaxation": {"space_group": "C2/c", "cell": {"a": 10.133, "b": 10.138, "c": 21.118, "beta": 96.88}, "sites": [["K", "8f", 0.079, 0.1879, 0.067], ["K", "8f", 0.1706, 0.4373, 0.433], ["Si", "4e", 0, 0.061, 0.25], ["Si", "4e", 0, 0.564, 0.25], ["Si", "8f", 0.031, 0.1875, 0.8736], ["Si", "8f", 0.2192, 0.4375, 0.6266], ["Si", "8f", 0.2484, 0.1877, 0.75], ["P", "8f", 0.0787, 0.3125, 0.5639], ["P", "8f", 0.1013, 0.4301, 0.1847], ["P", "8f", 0.1156, 0.0556, 0.6838], ["P", "8f", 0.134, 0.1953, 0.3153], ["P", "8f", 0.1488, 0.3195, 0.8164], ["P", "8f", 0.1718, 0.0623, 0.9361]]}}, "values": {"volume_Å3_per_atom": 22.62, "density_g_per_cm3": 2.3, "formation_energy_eV_per_atom": -0.443, "cohesive_energy_eV_per_atom": 3.83, "band_gap_eV": 1.23, "least_direct_gap_eV": 1.33, "magnetic_order": "none"}, "measured": ["Measured at an unlisted temperature: a = 10.133 Å, b = 10.138 Å, c = 21.118 Å and β = 96.88° (Feng et al., Journal of Solid State Chemistry, 2013; COD 1562574). The relaxed volume is 0.8% larger. In the measured cell, the relaxed fractional coordinates put every atom within 0.03 Å of its measured place."], "notes_on_the_results": {"notes": ["Relaxed KSi₂P₃: space group C2/c, 48 atoms in the primitive cell, 22.62 Å³ per atom, 2.30 g/cm³", "Neighbours: K1 and K2 have 8 P at 3.29 to 3.60 Å and 2 K at 3.59 to 3.60 Å. Si1, Si2 and Si5 have 4 P at 2.26 to 2.27 Å [SiP₄ tetrahedron, angles 105 to 117°]. Si3 and Si4 have 4 P at 2.23 to 2.26 Å [SiP₄ tetrahedron, angles 107 to 115°]. P1 and P6 have 2 Si at 2.23 Å (108° apart) and 4 K at 3.29 to 3.60 Å. P2, P3, P4 and P5 have 3 Si at 2.25 to 2.27 Å and 2 K at 3.47 to 3.49 Å. The shortest Si–Si distance is 3.57 Å.", "Formation energy: −0.443 eV per atom, from bcc K (space group Im-3m), Si (space group Fd-3m) and black P (space group Cmce; measured enthalpies usually start from red P or else from white P, which lies higher).", "Magnetism: no moments survive from a start with parallel spins.", "Band gap (r²SCAN): 1.23 eV, indirect, from a point near k = (0.27, 0.27, 0) to Γ. At their nearest, the two edges' k-points lie 0.23 Å⁻¹ apart. The least direct gap is 1.33 eV, at Γ. Here k is in the reciprocal axes of the conventional cell."]}, "run_times": {"this_calculation": ["The learned potential PET-MAD, first guess at the structure, which DFT may not use (48 atoms): 13 s on 4 vCPUs (AMD EPYC).", "r²SCAN single point, 2 runs (48 atoms): 12 s (15 k-points, spin-polarised) and 24 s (48 k-points) on 16 vCPUs (AMD EPYC).", "r²SCAN relaxation (48 atoms, 15 k-points, 5 steps): 17 s on 16 vCPUs (AMD EPYC).", "r²SCAN single point with band energies, 3 runs (48 atoms, 15 k-points): from 22 s (bands at 20 k-points) to 49 s (bands at 41 k-points) on 16 vCPUs (AMD EPYC), summing to 1.7 min.", "Together these used 42 vCPU-minutes."]}}